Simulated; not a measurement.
{"formula": "SiC", "crystal": "4H-SiC", "space_group": "P6_3mc", "property": "how much a point defect lowers the lattice thermal conductivity", "of": {"defect": "Fe between the atoms", "charge": 2, "unpaired_electrons": 0, "masses_amu": {"Fe": 55.8}, "1e20_per_cm3_as_percent_of_the_atoms": 0.1}, "series": ["Defects between the atoms in 4H-SiC, at a charge of +2, as scatterers of heat", "Fe between the atoms in 4H-SiC, at each charge, as a scatterer of heat", "Fe between the atoms in different crystals, at a charge of +2, as a scatterer of heat"], "method": {"programs": "VASP 6.6.1 for the forces, phono3py 4.13 for three-phonon scattering and the Boltzmann equation, FourPhonon 1.3 for four-phonon scattering, and our own scripts for the sum over the three lowest branches, isotope scattering (by Tamura's formula), relaxations, force constants and T-matrix", "steps": ["The defect's spin and starting structure were taken from a separate search of ours in VASP, among several structures. By that search's energies in r²SCAN, set against HSE06's band edges, this is its stable charge for Fermi levels from 0 to 1.31 eV above the valence-band top, in a gap of 3.14 eV.", "It was relaxed in r²SCAN in supercells of 72 and 256 sites, and from r²SCAN's structure in HSE06 and in PBEsol in 72, each at that method's own lattice constants, in a uniform background charge. Since one k-point can distort a defect in the small supercell, r²SCAN relaxed it there with 3 symmetric ones, and the force that one alone then leaves was taken out of the other two methods' relaxations. Its distances and stretching constants are given for the large supercell in r²SCAN, and for the small one in the other two.", "In each of those, force constants were calculated for the guest and its first neighbours, and for any far-moved or spin-bearing atoms and their neighbours, by moves of ±0.02 Å, with symmetry used for equivalent atoms. In r²SCAN's small supercell that was done for the nearest 13 atoms, out to about the second neighbours, and every method takes the outer ones' part from there. HSE06 and PBEsol take the change from the small supercell to the large one from r²SCAN. Further out, to about 8 Å, the change in the force constants comes from the defect's strain and the pure crystal's third-order constants.", "Each phonon's rate of scattering is the T-matrix's, which holds to all orders for one defect in an endless crystal (after Mingo and others, 2010). It's averaged over the defect's orientations, multiplied by the concentration, and added to the phonon's other rates. A rate that is given for a frequency is a weighted mean over the phonons within about 12% of it, each scaled to it as the fourth power (or within about 20% and as the square, for the pure crystal's). So near a sharp resonance it can be far from the rate at that very frequency. Mass and bonds interfere, so their separate parts don't add up to the whole. A resonance here is a frequency at which one scattering channel's phase shift rises through an odd multiple of π/2, where that channel scatters as strongly as it can. It may be sharp or very broad, and is counted only if the shift goes on by at least 0.1π before it falls back. The shifts are found with the crystal's spectrum smoothed over about 0.2% of its highest frequency, so a resonance that needs a sharper feature of that spectrum, such as a flat band's edge, isn't counted. In 200 tests on coarser grids of frequencies and wavevectors, 96% gave the same result within 3%. In the others the lowest resonance moved by up to 60%, or was found on only one grid.", "The pure crystal was relaxed in each method, at 0 K and with no thermal expansion. HSE06's was relaxed in r²SCAN with the hybrid's change in the forces and stress added, as found in a supercell of 72 atoms.", "Its harmonic force constants come from moving each atom by ±0.02 Å, in r²SCAN in a supercell of 256 atoms. HSE06's and PBEsol's are those, plus the method's own difference from r²SCAN in 72 atoms. Each supercell has one k-point, away from Γ, and a cutoff of 420 eV. The dipoles' long-range part has VASP's Born charges in PBEsol, and the electronic permittivity in r²SCAN from our DFT code. It's multiplied by 1.02 in HSE06 and 0.92 in PBEsol, as fitted to their distant force constants.", "Its third- and fourth-order constants were fitted to the forces in small, randomly shaken supercells, in r²SCAN and in PBEsol. HSE06 has no fit of its own. It takes r²SCAN's, with the third order multiplied by 1.03, the ratio of the two methods' cubic forces in one shaken supercell.", "The conductivity is the lattice's alone, with three-phonon, four-phonon and natural isotope scattering, and is a mean over directions unless one is named. Relaxation times were summed over a mesh of 3,703 wavevectors, except in the three lowest branches, which our own script summed over 6,000 distinct ones that crowd towards Γ. There the three- and four-phonon rates are interpolated, with the three-phonon ones near Γ calculated on meshes two and four times as fine. For longer waves than were calculated, both are taken to fall as the square of the frequency. What the full solution of the Boltzmann equation adds to the relaxation times' result was taken from a mesh of 1,125 wavevectors, and the tunnelling between branches was added."], "known_error": "This method missed our pass mark against measurements at 300 K. For 11 impurities that give few free carriers, r²SCAN's added thermal resistivity is typically off by a factor of 1.6, either way, where the mark was 1.5. The worst three are off by 2.5 to 3, and the conductivity itself typically by 22%. Of 21 pairs of their samples that differ clearly, 15 are in the right order. A twelfth impurity gave no result. No interstitial is in that check. It's much worse for dopants that give free carriers. For five in Si, 3C-SiC and GaN, the measured added resistivity is typically four times r²SCAN's, and can be far more, probably because the carriers' own scattering is left out. So these values aren't those of a crystal with that many free carriers. The change in the force constants is cut off beyond the nearest atoms, in every method alike. Against r²SCAN's own forces for a frozen sound wave, on ten dopants, that put the bonds' part of the scattering off by about 10% in the middle of the acoustic band, and by a typical factor of 1.5 (2.7 at worst) at the lowest frequencies tested, either way. Against published calculations of 12 defects, r²SCAN's added resistivity is within 40% for nine. For three shallow dopants it's about two to four times smaller than theirs, which we haven't explained."}, "results": {"r²SCAN": {"mean_conductivity_at_300_K_without_free_carriers_W_per_m_K": {"pure": 412, "1e17 per cm³": 411, "1e18 per cm³": 405, "1e19 per cm³": 355, "1e20 per cm³": 204, "1e21 per cm³": 74.4}, "defects_per_cm3_that_lower_it_by": {"a tenth": 6.7e+18, "half": 9.7e+19}, "with_1e20_defects_per_cm3": {"fall_at_300_K_percent": 50, "added_thermal_resistivity_at_300_K_m_K_per_kW": 2.5, "conductivity_at_300_K_with_part_of_the_scattering_W_per_m_K": {"the change of the bonds alone, as if the guest had no mass": 312}, "other_conductivities_W_per_m_K": {"across c, at 300 K": {"pure": 438, "with_defects": 210}, "along c, at 300 K": {"pure": 360, "with_defects": 192}, "at 200 K": {"pure": 898, "with_defects": 345}, "at 400 K": {"pure": 260, "with_defects": 148}, "at 600 K": {"pure": 150, "with_defects": 99.7}, "with boundaries that limit free paths to 20 nm, at 300 K": {"pure": 32.1, "with_defects": 24.0}, "with boundaries that limit free paths to 100 nm, at 300 K": {"pure": 93.8, "with_defects": 51.8}, "with boundaries that limit free paths to 1000 nm, at 300 K": {"pure": 233, "with_defects": 103}}, "below_which_half_of_the_heat_is_carried_by_relaxation_times_at_300_K": {"frequency_THz": {"pure": 5.1}, "free_path_nm": {"pure": 700}}, "mean_scattering_rates_of_phonons_at_300_K_per_ns": {"2 THz": {"by_the_defects": 0.33, "by_their_bonds_alone": 0.033, "in_the_pure_crystal": 1.9}, "3 THz": {"by_the_defects": 1.8, "by_their_bonds_alone": 0.17, "in_the_pure_crystal": 6.6}, "4 THz": {"by_the_defects": 6.4, "by_their_bonds_alone": 0.53, "in_the_pure_crystal": 6.6}, "6 THz": {"by_the_defects": 40, "by_their_bonds_alone": 3.4, "in_the_pure_crystal": 22}, "8 THz": {"by_the_defects": 130, "by_their_bonds_alone": 46, "in_the_pure_crystal": 30}, "12 THz": {"by_the_defects": 120, "by_their_bonds_alone": 99, "in_the_pure_crystal": 100}}}, "lowest_resonance": {"frequency_THz": 9.3}, "the_guest's_neighbours": [{"to": "3 Si", "distance_Å": 2.11, "stretching_constant_eV_per_Å2": 13.4}, {"to": "3 C", "distance_Å": 2.13, "stretching_constant_eV_per_Å2": 5.8}, {"to": "3 C", "distance_Å": 2.18, "stretching_constant_eV_per_Å2": 3.8}], "principal_stiffnesses_against_moving_that_atom_alone_eV_per_Å2": {"Fe": [22.5, 28.2, 28.2]}}, "HSE06": {"mean_conductivity_at_300_K_without_free_carriers_W_per_m_K": {"pure": 454, "1e17 per cm³": 453, "1e18 per cm³": 446, "1e19 per cm³": 391, "1e20 per cm³": 219, "1e21 per cm³": 77.7}, "defects_per_cm3_that_lower_it_by": {"a tenth": 6.7e+18, "half": 9.1e+19}, "with_1e20_defects_per_cm3": {"fall_at_300_K_percent": 52, "added_thermal_resistivity_at_300_K_m_K_per_kW": 2.4, "conductivity_at_300_K_with_part_of_the_scattering_W_per_m_K": {"the change of the bonds alone, as if the guest had no mass": 339}, "other_conductivities_W_per_m_K": {"across c, at 300 K": {"pure": 482, "with_defects": 226}, "along c, at 300 K": {"pure": 396, "with_defects": 206}, "at 200 K": {"pure": 973, "with_defects": 362}, "at 400 K": {"pure": 287, "with_defects": 161}, "at 600 K": {"pure": 165, "with_defects": 109}, "with boundaries that limit free paths to 20 nm, at 300 K": {"pure": 33.0, "with_defects": 25.0}, "with boundaries that limit free paths to 100 nm, at 300 K": {"pure": 98.2, "with_defects": 54.8}, "with boundaries that limit free paths to 1000 nm, at 300 K": {"pure": 251, "with_defects": 110}}, "below_which_half_of_the_heat_is_carried_by_relaxation_times_at_300_K": {"frequency_THz": {"pure": 5.1}, "free_path_nm": {"pure": 820}}, "mean_scattering_rates_of_phonons_at_300_K_per_ns": {"2 THz": {"by_the_defects": 0.33, "by_their_bonds_alone": 0.038, "in_the_pure_crystal": 1.8}, "3 THz": {"by_the_defects": 1.8, "by_their_bonds_alone": 0.19, "in_the_pure_crystal": 6.0}, "4 THz": {"by_the_defects": 6.3, "by_their_bonds_alone": 0.6, "in_the_pure_crystal": 5.9}, "6 THz": {"by_the_defects": 37, "by_their_bonds_alone": 3.7, "in_the_pure_crystal": 20}, "8 THz": {"by_the_defects": 110, "by_their_bonds_alone": 45, "in_the_pure_crystal": 30}, "12 THz": {"by_the_defects": 120, "by_their_bonds_alone": 96, "in_the_pure_crystal": 91}}}, "lowest_resonance": {"frequency_THz": 9.9}, "the_guest's_neighbours": [{"to": "3 Si", "distance_Å": 2.1, "stretching_constant_eV_per_Å2": 13.5}, {"to": "3 C", "distance_Å": 2.11, "stretching_constant_eV_per_Å2": 6.3}, {"to": "3 C", "distance_Å": 2.17, "stretching_constant_eV_per_Å2": 4.1}], "principal_stiffnesses_against_moving_that_atom_alone_eV_per_Å2": {"Fe": [24.0, 29.2, 29.2]}}, "PBEsol": {"mean_conductivity_at_300_K_without_free_carriers_W_per_m_K": {"pure": 415, "1e17 per cm³": 414, "1e18 per cm³": 407, "1e19 per cm³": 357, "1e20 per cm³": 199, "1e21 per cm³": 71.2}, "defects_per_cm3_that_lower_it_by": {"a tenth": 6.6e+18, "half": 8.9e+19}, "with_1e20_defects_per_cm3": {"fall_at_300_K_percent": 52, "added_thermal_resistivity_at_300_K_m_K_per_kW": 2.6, "conductivity_at_300_K_with_part_of_the_scattering_W_per_m_K": {"the change of the bonds alone, as if the guest had no mass": 309}, "other_conductivities_W_per_m_K": {"across c, at 300 K": {"pure": 440, "with_defects": 205}, "along c, at 300 K": {"pure": 363, "with_defects": 188}, "at 200 K": {"pure": 888, "with_defects": 327}, "at 400 K": {"pure": 262, "with_defects": 146}, "at 600 K": {"pure": 151, "with_defects": 99.4}, "with boundaries that limit free paths to 20 nm, at 300 K": {"pure": 31.6, "with_defects": 23.6}, "with boundaries that limit free paths to 100 nm, at 300 K": {"pure": 92.0, "with_defects": 50.8}, "with boundaries that limit free paths to 1000 nm, at 300 K": {"pure": 230, "with_defects": 101}}, "below_which_half_of_the_heat_is_carried_by_relaxation_times_at_300_K": {"frequency_THz": {"pure": 4.9}, "free_path_nm": {"pure": 850}}, "mean_scattering_rates_of_phonons_at_300_K_per_ns": {"2 THz": {"by_the_defects": 0.39, "by_their_bonds_alone": 0.044, "in_the_pure_crystal": 2.2}, "3 THz": {"by_the_defects": 2.1, "by_their_bonds_alone": 0.22, "in_the_pure_crystal": 6.0}, "4 THz": {"by_the_defects": 7.5, "by_their_bonds_alone": 0.69, "in_the_pure_crystal": 5.8}, "6 THz": {"by_the_defects": 45, "by_their_bonds_alone": 5.0, "in_the_pure_crystal": 23}, "8 THz": {"by_the_defects": 130, "by_their_bonds_alone": 67, "in_the_pure_crystal": 35}, "12 THz": {"by_the_defects": 120, "by_their_bonds_alone": 94, "in_the_pure_crystal": 100}}}, "lowest_resonance": {"frequency_THz": 9.3}, "the_guest's_neighbours": [{"to": "3 Si", "distance_Å": 2.11, "stretching_constant_eV_per_Å2": 13.2}, {"to": "3 C", "distance_Å": 2.12, "stretching_constant_eV_per_Å2": 5.8}, {"to": "3 C", "distance_Å": 2.18, "stretching_constant_eV_per_Å2": 3.4}], "principal_stiffnesses_against_moving_that_atom_alone_eV_per_Å2": {"Fe": [21.1, 27.2, 27.2]}}}, "agreement": "At 300 K, 1e20 of these defects per cm³ lower the mean conductivity by 50% in r²SCAN, 52% in HSE06 and 52% in PBEsol. So the methods agree closely on the added resistivity, whose largest value is 1.11 times the smallest. The lowest resonance is at 9.3 THz in r²SCAN, 9.9 THz in HSE06 and 9.3 THz in PBEsol.", "structure": {"host": {"cell_in_Å": {"r²SCAN": {"a": 3.076, "c": 10.071}, "HSE06": {"a": 3.069, "c": 10.048}, "PBEsol": {"a": 3.079, "c": 10.08}}, "sites_in_r²SCAN": [["Si", "2a", 0.0, 0.0, 0.0], ["Si", "2b", 0.3333, 0.6667, 0.25], ["C", "2a", 0.0, 0.0, 0.1874], ["C", "2b", 0.3333, 0.6667, 0.4381]], "starting_structure": "a calculated one from the Alexandria database"}, "the_guest's_place_in_r²SCAN_as_fractions_of_the_cell": [0.666, 0.333, 0.319], "nearby_atoms_in_r²SCAN_in_Å_from_the_guest_with_x_along_a_and_y_in_the_plane_of_a_and_b": [["Fe", 0.0, 0.0, 0.0], ["Si", -1.7, 0.99, -0.76], ["Si", 0.0, -1.97, -0.76], ["Si", 1.7, 0.98, -0.76], ["C", -1.53, 0.88, 1.19], ["C", 0.0, -1.76, 1.19], ["C", 1.53, 0.88, 1.19], ["C", -1.52, -0.88, -1.3], ["C", 1.52, -0.88, -1.3], ["C", 0.0, 1.75, -1.3], ["Si", -1.58, -0.91, 1.87], ["Si", 1.58, -0.91, 1.87], ["Si", 0.0, 1.83, 1.87]]}, "notes": {"on all the methods": ["These values are for this defect alone, spread at random, with no clusters or precipitates. The higher concentrations may be far more than the crystal can dissolve.", "A charged defect comes with free carriers or with other defects that balance its charge, and their own scattering is left out, as is any heat that carriers conduct. For a shallow dopant, the free carriers can scatter more than the dopant does.", "The charge's pull on the ions is included only within the supercell. In 16 tests in r²SCAN, carrying it on to 11 Å by Coulomb's law typically raised the added resistivity by about 10% (from −4 to +21%), so it's probably a little low here, unless other charges screen that pull. The rates at the lowest frequencies typically rose by half, and at most nearly threefold, while some others fell. In 56 more tests it moved the lowest resonance by over 10% in about a tenth, and at most by a factor of two.", "Spin–orbit coupling is left out.", "In r²SCAN, the added resistivity at 1e20 per cm³ changes by 2.7% without the finest mesh of wavevectors, by relaxation times, and by under 0.1% if the second neighbours' own force constants come from the strain alone.", "The pure crystal's own force constants and scattering rates were calculated once beforehand, in 392 core-hours, which the runs below leave out.", "VASP prints its BRMIX warning once in a charged cell's first, rough run, since that starts from neutral atoms' density. That one is harmless."]}, "run_times": ["r²SCAN relaxation in VASP, 2 runs (73 to 257 atoms): 361 to 1,431 s each on 32 vCPUs (AMD EPYC, Intel Xeon).", "r²SCAN relaxation in VASP (73 atoms): 80 s on 16 vCPUs (AMD EPYC).", "r²SCAN force constants in VASP (73 atoms): 1,241 s on 16 vCPUs (AMD EPYC).", "the change in the force constants, and the supercell's stability, 4 runs: 2 to 3 s each on 4 vCPUs (AMD EPYC).", "r²SCAN force constants in VASP, 4 runs (257 atoms): 1,969 to 4,081 s each on 32 vCPUs (AMD EPYC).", "the T-matrix, and the Boltzmann equation in phono3py, 3 runs: 290 to 364 s each on 16 vCPUs (AMD EPYC).", "the scattering's phase shifts, for any resonances, 3 runs: 69 to 79 s each on 16 vCPUs (AMD EPYC).", "HSE06 relaxation in VASP (73 atoms): 407 s on 16 vCPUs (AMD EPYC).", "HSE06 force constants in VASP (73 atoms): 1,983 s on 16 vCPUs (Intel Xeon).", "PBEsol relaxation in VASP (73 atoms): 66 s on 16 vCPUs (Intel Xeon).", "PBEsol force constants in VASP (73 atoms): 549 s on 16 vCPUs (AMD EPYC)."]}